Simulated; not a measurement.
{"formula": "MgCuAu14", "space_group": "P4/mmm", "property": "Mössbauer parameters", "of": {"nucleus": "197Au"}, "method": {"name": "r²SCAN", "program": "dft", "known_error": "Those of linear gold(I) were 11 to 38% too small, and those of square-planar gold(III) up to 1.9 mm/s off, most of all where the measured one is near zero."}, "notes": ["Spin–orbit coupling is left out, which can move the gradients at and beside Au. In our tests it moved some heavy elements' by next to nothing, and Bi's in Bi₂Se₃ by over half.", "Where the asymmetry is near 1, the signs and Vzz's axis say little."], "caution": "Some of these results are doubtful; see the notes after them.", "values": {"sites": {"Au1": {"isomer_shift_mm_per_s": null, "quadrupole_splitting_mm_per_s": 0.07}, "Au2": {"isomer_shift_mm_per_s": null, "quadrupole_splitting_mm_per_s": 0.23, "Vzz_1e21_V_per_m2": 2.21, "asymmetry": 0, "Vzz_axis": "along c"}, "Au3": {"isomer_shift_mm_per_s": null, "quadrupole_splitting_mm_per_s": 0.09}, "Au4": {"isomer_shift_mm_per_s": null, "quadrupole_splitting_mm_per_s": 1.1, "Vzz_1e21_V_per_m2": 8.99, "asymmetry": 1.0}, "Au5": {"isomer_shift_mm_per_s": null, "quadrupole_splitting_mm_per_s": 0.56, "Vzz_1e21_V_per_m2": 4.63, "asymmetry": 0.97}}}, "structure": {"cell": {"a": 5.765, "c": 8.243}, "sites": [["Mg", "1a", 0, 0, 0], ["Cu", "1c", 0.5, 0.5, 0], ["Au", "1b", 0, 0, 0.5], ["Au", "1d", 0.5, 0.5, 0.5], ["Au", "2e", 0, 0.5, 0.5], ["Au", "2f", 0, 0.5, 0], ["Au", "8r", 0.2513, 0.2513, 0.2422]], "relaxed_in": "r²SCAN", "starting_structure": "a calculated one from the Alexandria database"}, "ground_state": {"method": "r²SCAN", "program": "dft", "energy_above_hull_meV_per_atom": 10, "magnetic_order": "none"}, "notes_on_the_results": {"notes": ["The parameters are for atoms at rest. Velocities are for the γ ray of 77.3 keV. The splitting has the sign of eQVzz, for the ground level's tabulated quadrupole moment Q of +547 mb (Stone, IAEA, INDC(NDS)-0833, 2021). A site's number counts its element's sites in the structure's order.", "At Au1 the isomer shift comes out as −0.92 mm/s.", "At Au1, a coarser mesh of k-points changes the quadrupole splitting by 0.05 mm/s.", "So its gradient, in 10²¹ V/m², isn't given as a value: Vzz = +0.70 along c and η = 0.", "At Au2 the isomer shift comes out as −0.36 mm/s.", "At Au2, a coarser mesh of k-points changes the quadrupole splitting by 0.05 mm/s.", "At Au3 the isomer shift comes out as −0.82 mm/s.", "At Au3, a coarser mesh of k-points changes the quadrupole splitting by 0.06 mm/s.", "So its gradient, in 10²¹ V/m², isn't given as a value: Vzz = +0.84 along c and η = 0.22.", "At Au4 the isomer shift comes out as +0.47 mm/s.", "At Au4 the asymmetry is so near 1 that the quadrupole splitting and Vzz have no sign.", "At Au5 the isomer shift comes out as −0.05 mm/s.", "At Au5 the asymmetry is so near 1 that the quadrupole splitting and Vzz have no sign.", "By Löwdin's projections in the DFT code, Au2's d orbitals hold 9.80 electrons, and dxy + dx²−y² − (dxz + dyz)/2 − dz² is −0.01, with z along the axis of Vzz; Au4's d orbitals hold 9.77 electrons, and dxy + dx²−y² − (dxz + dyz)/2 − dz² is 0.00, with z along the axis of Vzz; Au5's d orbitals hold 9.78 electrons, and dxy + dx²−y² − (dxz + dyz)/2 − dz² is +0.01, with z along the axis of Vzz. These counts move charge from anions to cations, so they compare only between sites with like neighbours, and to about 0.03 electron. A positive imbalance makes Vzz more positive, but uneven p orbitals, which aren't counted, often outweigh it.", "The isomer shift is against a source in Pt, from the density at the nucleus by a straight line that is fitted to the measured shifts of 12 sites. It misses those by nearly a fifth of their range, so the shift isn't given as a value."]}, "run_times": {"this_property": ["r²SCAN single point with electric field gradients (16 atoms, 720 k-points): 3.5 min on 4 vCPUs (Intel Xeon).", "r²SCAN single point with electric field gradients on a coarser k-mesh as a check (16 atoms, 360 k-points): 88 s on 4 vCPUs (Intel Xeon).", "r²SCAN single point (16 atoms, 768 k-points): 31 s on 16 vCPUs (AMD EPYC).", "Together these used 28 vCPU-minutes."]}}